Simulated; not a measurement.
{"formula": "B3N3H3F3", "space_group": "R-3c", "property": "refractive index and optical absorption", "method": {"name": "r²SCAN+rVV10 by independent particles, moved to HSE06's gap, without excitons, local fields, phonons or spin–orbit coupling", "program": "dft", "known_error": "In our tests on three crystals of molecules or rare-gas atoms the refractive index was 6 to 9% too high, partly because their relaxed cells are denser than the measured ones."}, "notes": ["Local fields, which are strong in a molecule or a molecular ion, would lower the index most along its bonds, and can halve the birefringence.", "The onsets rest on HSE06's gap, which is too narrow in such crystals, and leave out excitons, which lower a real edge and so take back much of that error, or reverse it. In our two tests, that gap lay 0.3 and 0.4 eV above the measured edge of absorption.", "The remaining notes are on the crystal's structure and ground state.", "In a crystal of molecules, the gap in r²SCAN+rVV10 was typically 35 to 45% narrower than by G₀W₀ in our tests."], "values": {"refractive_index_at_long_wavelengths": 1.52, "electronic_permittivity": 2.31, "refractive_index_at_589_nm": 1.53, "refractive_index_at_589_nm_by_polarisation": {"across c": 1.57, "along c": 1.45}, "birefringence_at_long_wavelengths": 0.114, "birefringence_at_589_nm": 0.118, "abbe_number": 64, "onset_of_direct_absorption_at_1_per_μm_eV": 7.98, "onset_above_band_gap_eV": 0.98, "onset_of_direct_absorption_at_10_per_μm_eV": 8.12, "direct_absorption_at_589_nm_per_μm": 0, "efficiency_of_an_ideal_solar_cell_0.5_μm_thick_by_direct_absorption_percent": 0.0}, "structure": {"cell": {"a": 11.28, "c": 6.506}, "sites": [["B", "18e", 0.1264, 0, 0.25], ["N", "18e", 0.8741, 0, 0.25], ["H", "18e", 0.7845, 0, 0.25], ["F", "18e", 0.2457, 0, 0.25]], "relaxed_in": "r²SCAN+rVV10", "starting_structure": "a calculated one from the Materials Cloud three-dimensional crystals database, as copied in the data set Massive Atomic Diversity"}, "ground_state": {"method": "r²SCAN+rVV10", "program": "dft", "energy_above_hull_meV_per_atom": 101, "magnetic_order": "none"}, "notes_on_the_results": {"notes": ["Every transition is moved up by 1.07 eV, which makes the least direct gap 7.03 eV, as in HSE06. The band gap in HSE06 is 7.00 eV, and without phonons nothing is absorbed between the two.", "The transition across r²SCAN+rVV10's least direct gap, at Γ, is forbidden or nearly so: its Kane energy 2|p|²/m is under 0.01 eV. The first transition at that point whose mean Kane energy is 1 eV or more lies 1.41 eV higher.", "Direct absorption that is under 1 per μm, but can still matter in a thick piece, begins at the least direct gap of 7.03 eV.", "Some polarisation reaches 1 per μm at 7.54 eV, and at 8.61 eV all of them do, a spread of 1.06 eV. By axis, it is first reached at 8.61 eV across c and 7.54 eV along c.", "Up to 14 eV, the mean ε₂, smoothed by 0.1 eV, has peaks of 10 at 8.9 eV, 1.1 at 9.6 eV and 1.9 at 11.5 eV."]}, "run_times": {"this_property": ["HSE06 single point with band energies (24 atoms, 3×3×3 k-mesh, bands at 3 k-points): 13 s on 16 vCPUs (AMD EPYC).", "r²SCAN+rVV10 single point with independent-particle optics (24 atoms, 80 k-points, 110 bands, k·p interpolation between the k-points): 42 s on 4 vCPUs (Intel Xeon).", "r²SCAN+rVV10 single point with independent-particle optics (24 atoms, 80 k-points, 1 k-point for the optics, 43 empty bands): 24 s on 4 vCPUs (Intel Xeon).", "Together these used 7.9 vCPU-minutes."]}}